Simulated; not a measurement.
{"material": "amorphous SiO₂/largely crystalline HfO₂ with an oxide layer of 75% La and 25% Rb", "family": "dipole layers between amorphous silica and largely crystalline hafnia", "design": {"dopant": "Rb", "codopant": "La", "share": 75}, "added_cations_1e14_per_cm2": {"La": 5.44, "Rb": 1.81}, "method": "Learned potentials made this structure. NEP89 quenched the two films, and PET-MAD relaxed them, and then, with every mass set to 25 u, melted the middle of the stack at 5000 K, held it at 3200 K for 4.5 ps, cooled it to 1400 K in 9 ps and then to 100 K, and relaxed it. r²SCAN at 500 eV (PAW, Γ point, dipole correction) then relaxed it for up to 12 steps, towards 0.12 eV/Å. Atoms tagged 0 stayed where the potentials put them, and those tagged 2 moved as one body. The undoped stacks' and crystalline oxides' values were calculated beforehand in the DFT code, with the same PAW files. A threshold shift is the vacuum step of a blank, which is the same stack with a layer of HfO₂, less this stack's.", "check_against_measurements": "This method missed its check: for six elements, differences between mean shifts were 0.32 V off, where 0.25 was allowed and predicting no change gives 0.44. That supports a large change's direction, and not its size. The other quantities are unchecked. No measured shift was compared for Rb.", "limits": "There is no silicon channel, gate metal or fixed charge, and the layer was put at the interface by hand. The potentials have no explicit long-range electrostatics. PET-MAD's energies favour large dipoles more than r²SCAN's do, so it probably exaggerates differences between layers. The slab's free faces can set its gap. The melt's height is fixed by an assumed volume for each oxide, which the added thickness mostly repeats.", "note": "This is one small glass. Its step scatters from glass to glass by 0.6 to 1.2 V, depending on the layer, so only the mean of many is a prediction. A state's shares are as the DFT code divides it among the atoms, and another division would give other shares.", "zero_of_the_shifts": "The blank only adds HfO₂ to HfO₂, which should shift nothing, yet its vacuum step lies 0.26 ± 0.05 V from that of the stack with no layer, for an unknown cause. So the zero of these shifts is unsure by about that much, and those from the blank were mostly more negative than the measured ones.", "threshold_shift_of_all_cells_V": {"mean": -1.153, "standard_error": 0.085, "cells": 126, "mean_from_the_stack_with_no_layer": -0.885}, "r2SCAN": {"vacuum_step_hafnia_less_silica_eV": -0.31, "slab_gap_eV": 4.165, "highest_filled_state_shares": {"Si": 0.0, "O": 0.93, "Hf": 0.03, "Rb": 0.02, "La": 0.03}, "lowest_empty_state_shares": {"Si": 0.0, "O": 0.37, "Hf": 0.55, "Rb": 0.01, "La": 0.07}, "threshold_shift_V": -1.234, "largest_force_left_eV_per_angstrom": 0.108, "dopants": {"La": {"effective_coordination_number": 4.83, "oxygen_bond_angstrom": 2.401, "share_of_its_oxygens_on_Si": 0.26, "share_of_its_oxygens_on_Hf": 0.74}, "Rb": {"effective_coordination_number": 6.76, "oxygen_bond_angstrom": 2.967, "share_of_its_oxygens_on_Si": 0.5, "share_of_its_oxygens_on_Hf": 0.5}}, "Si_O_Si_bridges": 45, "oxygens_on_one_Si": 6, "O_O_bonds": 0}, "structure_from_the_learned_potentials": {"cell_angstrom": [10.5, 10.5, 29.0], "elements": "Si O Si Si Si O O O O Si O O Si O O O O O Si O O Si O O Si Si O Si O Si O O O O Si O O Si O Si O O O Si Si O Si Si Si O Si O O O Si O O O O O O O O Si O O O O O Si O O Hf O Hf O O O O O O Hf O O O Hf Hf O Hf O O Hf Hf Hf O O Hf O Hf O O Hf Hf Hf O Hf O O O Hf O O Hf Hf Hf O O O O O O Hf O O Hf O O O O O O O O O O Hf O O Hf Hf O O O O O O Rb La La Rb La La O La O O O O O La O O", "tags": "000010011100010000011100110110011101101110000110110000111001101111001000221212122212212122222111211121122122221122122121122111222221111112111111111111111111111111", "positions_angstrom": [[8.664, 9.329, 6.169], [10.185, 8.838, 6.108], [7.684, 6.596, 6.022], [7.259, 2.282, 8.448], [7.76, 8.907, 11.51], [2.057, 10.131, 6.09], [5.978, 1.662, 7.654], [2.246, 6.044, 11.259], [3.658, 7.363, 9.575], [2.726, 2.325, 9.043], [9.453, 3.037, 5.175], [3.985, 9.291, 7.565], [4.941, 5.082, 6.195], [10.26, 10.252, 9.613], [10.035, 4.465, 7.424], [1.264, 8.725, 8.153], [8.048, 9.364, 7.689], [1.68, 3.224, 8.221], [7.469, 8.053, 8.488], [4.46, 7.016, 12.262], [4.796, 9.685, 9.98], [2.196, 9.664, 12.385], [6.226, 5.941, 5.679], [8.746, 0.332, 5.558], [5.16, 4.333, 9.124], [3.812, 6.467, 10.932], [8.416, 2.32, 7.332], [9.255, 0.758, 10.424], [4.101, 3.122, 9.289], [5.539, 1.998, 6.108], [4.389, 0.881, 5.838], [10.262, 6.022, 12.227], [0.17, 7.564, 10.185], [8.006, 1.409, 9.616], [3.386, 0.126, 6.879], [2.212, 1.934, 10.532], [0.412, 4.96, 9.842], [2.026, 5.938, 6.042], [8.612, 10.29, 11.568], [5.084, 10.268, 11.464], [6.662, 3.672, 9.102], [6.88, 1.986, 5.185], [7.811, 8.13, 5.42], [4.512, 8.522, 8.866], [0.859, 4.606, 8.338], [1.265, 0.502, 12.566], [1.134, 1.932, 11.8], [1.22, 8.806, 6.532], [0.654, 6.18, 10.886], [4.798, 5.183, 10.479], [9.922, 4.499, 5.795], [8.8, 5.603, 5.4], [1.813, 5.718, 7.643], [5.887, 7.891, 8.347], [9.249, 6.736, 13.323], [1.681, 3.042, 12.81], [6.288, 9.3, 12.059], [4.932, 5.23, 7.798], [3.539, 5.602, 5.577], [1.936, 9.263, 10.801], [3.792, 10.072, 12.473], [0.9, 5.006, 5.279], [5.483, 1.301, 11.56], [0.794, 8.981, 9.677], [7.822, 8.212, 10.051], [8.334, 7.882, 12.589], [4.967, 3.49, 5.884], [1.839, 7.519, 5.789], [1.883, 8.696, 13.595], [8.409, 1.913, 5.761], [7.998, 6.759, 7.636], [3.024, 1.074, 8.123], [6.321, 5.184, 22.299], [7.433, 3.435, 22.009], [5.166, 3.38, 15.768], [10.154, 10.432, 21.811], [3.573, 0.942, 19.018], [7.764, 1.686, 23.823], [10.05, 7.351, 14.537], [4.955, 1.682, 23.775], [10.153, 3.428, 21.807], [3.657, 10.432, 23.398], [1.18, 8.546, 20.13], [2.185, 10.431, 22.006], [7.434, 10.437, 22.009], [5.019, 7.044, 19.779], [1.069, 1.682, 22.288], [6.142, 5.422, 20.09], [1.071, 8.682, 22.291], [2.513, 8.683, 23.821], [2.512, 1.684, 23.814], [8.909, 3.432, 23.396], [1.071, 5.181, 22.289], [10.161, 3.388, 19.497], [8.911, 9.64, 16.746], [7.036, 3.141, 14.753], [6.322, 8.686, 22.297], [5.735, 1.483, 16.625], [2.285, 7.618, 18.441], [6.229, 8.511, 15.501], [4.905, 10.435, 21.815], [8.307, 4.421, 15.489], [1.921, 0.017, 19.673], [8.908, 10.434, 23.398], [7.766, 5.183, 23.825], [7.437, 8.171, 17.002], [10.207, 1.683, 23.767], [4.955, 5.183, 23.774], [2.183, 6.932, 22.007], [6.319, 1.685, 22.298], [8.088, 5.708, 13.828], [8.824, 5.094, 19.337], [3.658, 6.931, 23.399], [3.655, 3.432, 23.398], [9.147, 10.169, 18.651], [10.152, 6.931, 21.807], [4.955, 8.682, 23.771], [8.744, 8.291, 19.179], [2.512, 5.182, 23.82], [6.878, 10.305, 18.341], [8.25, 6.37, 16.808], [8.911, 6.932, 23.399], [7.765, 8.688, 23.824], [1.097, 1.765, 20.205], [6.903, 2.015, 18.202], [8.876, 1.674, 19.067], [4.904, 6.932, 21.814], [10.207, 5.18, 23.764], [4.904, 3.432, 21.816], [2.184, 3.434, 22.002], [10.207, 8.677, 23.767], [6.133, 8.67, 20.285], [3.422, 6.083, 18.954], [0.485, 7.01, 17.973], [4.136, 1.943, 14.529], [9.962, 6.724, 19.652], [8.063, 3.544, 17.396], [7.433, 6.936, 22.014], [5.255, 10.368, 19.686], [6.981, 5.204, 18.163], [6.137, 1.63, 20.087], [4.565, 4.564, 14.07], [10.124, 1.934, 11.151], [0.917, 3.291, 18.045], [0.81, 5.106, 20.168], [2.726, 8.348, 16.681], [7.773, 0.669, 14.204], [3.235, 3.572, 19.009], [0.669, 9.008, 15.735], [1.991, 5.934, 14.173], [1.483, 2.687, 15.683], [4.147, 2.95, 12.487], [10.091, 3.776, 15.144], [5.82, 6.531, 14.107], [3.676, 8.89, 19.402], [1.97, 0.449, 15.713], [5.621, 3.612, 18.186], [0.622, 10.26, 18.219], [6.089, 7.144, 18.099], [4.122, 10.408, 15.607], [3.346, 3.607, 16.733], [6.152, 5.18, 16.15]]}, "structure_after_r2SCAN": {"cell_angstrom": [10.5, 10.5, 29.0], "elements": "Si O Si Si Si O O O O Si O O Si O O O O O Si O O Si O O Si Si O Si O Si O O O O Si O O Si O Si O O O Si Si O Si Si Si O Si O O O Si O O O O O O O O Si O O O O O Si O O Hf O Hf O O O O O O Hf O O O Hf Hf O Hf O O Hf Hf Hf O O Hf O Hf O O Hf Hf Hf O Hf O O O Hf O O Hf Hf Hf O O O O O O Hf O O Hf O O O O O O O O O O Hf O O Hf Hf O O O O O O Rb La La Rb La La O La O O O O O La O O", "tags": "000010011100010000011100110110011101101110000110110000111001101111001000221212122212212122222111211121122122221122122121122111222221111112111111111111111111111111", "positions_angstrom": [[8.664, 9.329, 6.169], [10.185, 8.838, 6.108], [7.684, 6.596, 6.022], [7.259, 2.282, 8.448], [7.787, 8.878, 11.507], [2.057, 10.131, 6.09], [5.978, 1.662, 7.654], [2.27, 5.988, 11.194], [3.63, 7.344, 9.502], [2.734, 2.331, 9.031], [9.453, 3.037, 5.175], [3.985, 9.291, 7.565], [4.941, 5.082, 6.195], [10.218, 10.237, 9.562], [10.035, 4.465, 7.424], [1.264, 8.725, 8.153], [8.048, 9.364, 7.689], [1.68, 3.224, 8.221], [7.469, 8.053, 8.488], [4.431, 7.126, 12.159], [4.794, 9.657, 9.982], [2.172, 9.669, 12.297], [6.226, 5.941, 5.679], [8.746, 0.332, 5.558], [5.172, 4.34, 9.119], [3.804, 6.476, 10.874], [8.416, 2.32, 7.332], [9.239, 0.743, 10.399], [4.11, 3.13, 9.283], [5.539, 1.998, 6.108], [4.389, 0.881, 5.838], [10.296, 5.955, 12.181], [0.211, 7.578, 10.206], [7.981, 1.39, 9.604], [3.386, 0.126, 6.879], [2.216, 1.928, 10.501], [0.388, 4.963, 9.82], [2.026, 5.938, 6.042], [8.626, 10.27, 11.55], [5.094, 10.205, 11.472], [6.671, 3.68, 9.086], [6.88, 1.986, 5.185], [7.811, 8.13, 5.42], [4.512, 8.522, 8.866], [0.859, 4.606, 8.338], [1.293, 0.539, 12.53], [1.114, 1.956, 11.745], [1.22, 8.806, 6.532], [0.68, 6.168, 10.863], [4.827, 5.204, 10.461], [9.922, 4.499, 5.795], [8.8, 5.603, 5.4], [1.813, 5.718, 7.643], [5.887, 7.891, 8.347], [9.242, 6.626, 13.243], [1.637, 3.102, 12.713], [6.31, 9.247, 12.049], [4.932, 5.23, 7.798], [3.539, 5.602, 5.577], [1.969, 9.365, 10.694], [3.787, 10.005, 12.47], [0.9, 5.006, 5.279], [5.497, 1.232, 11.522], [0.784, 8.998, 9.66], [7.839, 8.189, 10.042], [8.398, 7.855, 12.56], [4.967, 3.49, 5.884], [1.839, 7.519, 5.789], [1.732, 8.605, 13.366], [8.409, 1.913, 5.761], [7.998, 6.759, 7.636], [3.024, 1.074, 8.123], [6.258, 4.962, 21.94], [7.37, 3.212, 21.65], [5.057, 3.253, 15.562], [10.091, 10.209, 21.452], [3.527, 0.694, 18.599], [7.7, 1.463, 23.464], [10.002, 7.138, 14.521], [4.892, 1.459, 23.416], [10.09, 3.205, 21.448], [3.594, 10.209, 23.039], [1.105, 8.303, 19.775], [2.122, 10.208, 21.647], [7.371, 10.214, 21.651], [4.992, 6.82, 19.433], [1.006, 1.459, 21.929], [6.1, 5.2, 19.755], [1.008, 8.459, 21.932], [2.45, 8.46, 23.462], [2.449, 1.462, 23.455], [8.846, 3.209, 23.037], [1.008, 4.958, 21.93], [10.087, 3.172, 19.149], [8.879, 9.496, 16.473], [6.829, 3.01, 14.362], [6.259, 8.463, 21.938], [5.71, 1.315, 16.296], [2.271, 7.395, 18.128], [6.227, 8.35, 15.279], [4.842, 10.212, 21.456], [8.206, 4.13, 15.134], [1.897, -0.204, 19.323], [8.845, 10.211, 23.039], [7.702, 4.96, 23.466], [7.484, 7.94, 16.739], [10.144, 1.46, 23.409], [4.892, 4.961, 23.415], [2.12, 6.709, 21.648], [6.256, 1.462, 21.94], [8.072, 5.551, 13.582], [8.803, 4.88, 19.0], [3.594, 6.708, 23.04], [3.592, 3.209, 23.039], [9.081, 9.988, 18.387], [10.089, 6.708, 21.448], [4.892, 8.459, 23.412], [8.692, 8.061, 18.806], [2.449, 4.959, 23.461], [6.838, 10.12, 18.038], [8.235, 6.129, 16.519], [8.848, 6.71, 23.04], [7.702, 8.466, 23.466], [1.084, 1.552, 19.846], [6.827, 1.814, 17.905], [8.801, 1.488, 18.777], [4.841, 6.71, 21.456], [10.144, 4.957, 23.405], [4.841, 3.209, 21.457], [2.121, 3.211, 21.644], [10.144, 8.454, 23.408], [6.087, 8.454, 19.932], [3.401, 5.859, 18.604], [0.477, 6.802, 17.611], [3.977, 1.878, 14.336], [9.95, 6.516, 19.288], [7.986, 3.31, 17.058], [7.37, 6.713, 21.656], [5.198, 10.14, 19.344], [6.952, 4.993, 17.847], [6.05, 1.414, 19.768], [4.462, 4.53, 13.883], [10.118, 1.931, 11.08], [0.822, 3.079, 17.692], [0.794, 4.884, 19.804], [2.732, 8.159, 16.395], [7.826, 0.579, 14.186], [3.086, 3.39, 18.701], [0.629, 8.887, 15.551], [2.013, 5.869, 14.168], [1.446, 2.488, 15.316], [4.156, 2.926, 12.339], [9.832, 3.181, 14.76], [5.808, 6.425, 13.926], [3.618, 8.664, 19.115], [1.965, 0.291, 15.498], [5.54, 3.408, 17.856], [0.547, 10.062, 17.926], [6.088, 6.938, 17.787], [4.116, 10.253, 15.364], [3.229, 3.544, 16.447], [6.116, 5.003, 15.888]]}, "run_times": ["melt and quench of 2 cells with the learned potential PET-MAD, 64 runs (162 atoms): 1,971 to 5,144 s each on 4 vCPUs (AMD EPYC, Intel Xeon).", "r²SCAN relaxation, 126 runs (162 atoms): 99 to 1,410 s each on 16 vCPUs (AMD EPYC, Intel Xeon).", "HSE06 single point, 4 runs (162 atoms): 381 to 1,614 s each on 16 vCPUs (AMD EPYC, Intel Xeon)."]}